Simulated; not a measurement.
{"material": "8 layers of MoS₂, stacked as AbA BcB CaC AbA BcB CaC AbA BcB", "series": ["8 layers of MoS₂: the stacking changes", "MoS₂ in rhombohedral (ABC) stacking: the number of layers changes"], "method": "Plane-wave PAW DFT in VASP, with static nuclei and a dipole correction, for a free-standing stack. It's relaxed in r²SCAN+rVV10 at 380 eV and 12×12 k-points, and again in each of rev-vdW-DF2, optB86b-vdW and LDA, on that method's own lattice. The lattice is the lone layer's. HSE06-D3(BJ) gives single points on the r²SCAN+rVV10 structures, at 350 eV and 6×6 k-points. Levels are generalised Kohn–Sham ones, on the mesh and the lines of symmetry, or for HSE06 on its mesh and at the main method's edges and valleys. Spin–orbit coupling is left out unless it's named, and starts with spin were tried in r²SCAN+rVV10. Each layer's type of structure is assumed, and it may never have been made in that form. The stacking is chosen, and keeps its threefold symmetry. It needn't be the lowest. The FFT grids are set by hand, so that compared runs share them, and VASP warns wherever one is under its accurate size.", "definitions": "A stacking's letters are its planes' sites from the bottom, with capitals for the anions and a space between layers. Two layers are parallel if the sites run the same way from the first plane of each to its second. The binding energy is against the layers alone on the same lattice, per area of one interface, and a spacing is between the facing planes of atoms. The potential's step is the electrostatic potential in the vacuum above less that below, and so is positive where the dipole points up. An electron's vacuum level is that much higher below than above. The polarisation is the dipole per area, which is ε₀ times the step. The moved electrons are those that cross the middle of a gap as the layers are put together.", "known_errors": ["Against measurements, r²SCAN+rVV10's mean absolute error, as a share of their mean, is 16% for the steps of BN's and four dichalcogenides' parallel stacks of 2 to 6 layers (chiefly Wang et al., arXiv:2108.07659, and Cao et al., arXiv:2407.20303; 14 values, mostly too low; 18% in changes between like cases, with 13 of 16 the right way; mark met); 0.3% for hexagonal layers' lattice constants, against their bulk crystals' (11 values, mostly too high; 2.2% in changes between like cases, with 53 of 53 the right way; mark met); 1.6% for the distances between layers' middles, against their bulk crystals' (13 values, mostly too high; 3.4% in changes between like cases, with 67 of 67 the right way; mark met). The marks are our own, and were set beforehand.", "r²SCAN+rVV10's steps are 10% off measured ones in bilayers and 20% in thicker stacks, for BN and dichalcogenides. It puts MoS₂'s above those of WS₂, MoSe₂ and WSe₂, where the one study of all four puts it lowest.", "The LDA has no long-range dispersion. Its binding energies in an early sample of bilayers differ from r²SCAN+rVV10's by 34% (144 cases, mostly below, and 50% at worst).", "Band edges and gaps weren't checked against measurements. These methods' gaps, HSE06's included, are usually under a free layer's quasiparticle gap."], "layers": [{"layer": "MoS₂", "structure": "trigonal prismatic (H)", "r²SCAN+rVV10": {"own_lattice_constant_A": 3.171, "strain_percent": 0.0, "size_of_its_own_step_V": 0.0}}], "each_layer_against_the_one_below": ["parallel", "parallel", "parallel", "parallel", "parallel", "parallel", "parallel"], "lattice_constant_A": {"r²SCAN+rVV10": 3.171, "rev-vdW-DF2": 3.163, "optB86b-vdW": 3.161, "LDA": 3.12}, "binding_energy_meV_per_A2": {"r²SCAN+rVV10": 22.23, "LDA": 12.54}, "spacings_from_the_bottom_A": {"r²SCAN+rVV10": [3.099, 3.089, 3.086, 3.085, 3.086, 3.087, 3.096], "rev-vdW-DF2": [3.015, 3.015, 3.016, 3.015, 3.016, 3.015, 3.016], "optB86b-vdW": [3.036, 3.035, 3.035, 3.033, 3.035, 3.035, 3.036], "LDA": [2.893, 2.894, 2.895, 2.894, 2.895, 2.894, 2.894]}, "potential's_step_mV": {"r²SCAN+rVV10": -398.3, "rev-vdW-DF2": -443.4, "optB86b-vdW": -416.9, "LDA": -582.8, "HSE06-D3(BJ)": -365.3}, "methods_agree_on_its_sign": "yes", "polarisation_pC_per_m": {"r²SCAN+rVV10": -3.527, "rev-vdW-DF2": -3.926, "optB86b-vdW": -3.691, "LDA": -5.16, "HSE06-D3(BJ)": -3.234}, "rise_of_the_mean_potential_at_the_atoms_from_each_layer_to_the_next_mV": {"r²SCAN+rVV10": [-47.3, -56.6, -57.2, -57.5, -57.4, -57.4, -63.3], "rev-vdW-DF2": [-53.2, -63.3, -63.2, -63.4, -63.3, -63.4, -71.7], "rev-vdW-DF2 with spin–orbit coupling": [-53.1, -63.2, -63.2, -63.3, -63.2, -63.4, -71.6], "optB86b-vdW": [-50.4, -59.4, -59.5, -59.8, -59.5, -59.7, -66.7], "LDA": [-68.2, -83.2, -83.0, -83.2, -83.0, -83.2, -96.1], "HSE06": [-43.6, -52.0, -52.5, -52.7, -52.6, -52.6, -57.8]}, "electrons_moved_up_across_each_gap_1e12_per_cm2": {"r²SCAN+rVV10": [1.74, 1.79, 1.8, 1.8, 1.8, 1.79, 1.81]}, "gap_eV": {"r²SCAN+rVV10": 0.819, "rev-vdW-DF2": 0.702, "rev-vdW-DF2 with spin–orbit coupling": 0.673, "optB86b-vdW": 0.751, "LDA": 0.481, "HSE06": 1.253}, "valence_and_conduction_edges_against_the_vacuum_above_eV": {"r²SCAN+rVV10": [-5.601, -4.781], "rev-vdW-DF2": [-5.621, -4.919], "rev-vdW-DF2 with spin–orbit coupling": [-5.617, -4.945], "optB86b-vdW": [-5.59, -4.838], "LDA": [-5.535, -5.054], "HSE06": [-5.828, -4.575]}, "their_places": {"r²SCAN+rVV10": ["Γ, with 0%, 0%, 0%, 2%, 10%, 30%, 43% and 16% on the layers from the bottom", "K, with 100%, 0%, 0%, 0%, 0%, 0%, 0% and 0% on the layers from the bottom"], "rev-vdW-DF2 with spin–orbit coupling": ["Γ, with 0%, 0%, 0%, 1%, 7%, 28%, 46% and 18% on the layers from the bottom", "0.56 of the way from Γ to K, with 30%, 39%, 22%, 7%, 2%, 0%, 0% and 0% on the layers from the bottom"], "HSE06": ["Γ, with 0%, 0%, 0%, 2%, 12%, 31%, 40% and 14% on the layers from the bottom", "K, with 100%, 0%, 0%, 0%, 0%, 0%, 0% and 0% on the layers from the bottom"]}, "r²SCAN+rVV10_structure": {"cell_A": [[2.7463, -1.5856, 0.0], [2.7463, 1.5856, 0.0], [0.0, 0.0, 62.0]], "fractional_positions": {"S": "0.0000 0.0000 0.1245; 0.0000 0.0000 0.1748; 0.3333 0.3333 0.2247; 0.3333 0.3333 0.2750; 0.6667 0.6667 0.3248; 0.6667 0.6667 0.3751; 0.0000 0.0000 0.4249; 0.0000 0.0000 0.4751; 0.3333 0.3333 0.5249; 0.3333 0.3333 0.5752; 0.6667 0.6667 0.6249; 0.6667 0.6667 0.6752; 0.0000 0.0000 0.7250; 0.0000 0.0000 0.7753; 0.3333 0.3333 0.8252; 0.3333 0.3333 0.8755", "Mo": "0.3333 0.3333 0.1496; 0.6667 0.6667 0.2499; 0.0000 0.0000 0.3500; 0.3333 0.3333 0.4500; 0.6667 0.6667 0.5500; 0.0000 0.0000 0.6501; 0.3333 0.3333 0.7501; 0.6667 0.6667 0.8503"}}, "run_times": ["r²SCAN+rVV10 relaxation in VASP, 3 runs (3 atoms): 91 to 156 s each on 8 vCPUs (AMD EPYC).", "r²SCAN+rVV10 relaxation in VASP (24 atoms): 1,184 s on 32 vCPUs (Intel Xeon).", "r²SCAN+rVV10 single point and bands in VASP (24 atoms): 766 s on 32 vCPUs (AMD EPYC).", "rev-vdW-DF2 relaxation in VASP, 2 runs (3 atoms): 64 to 71 s each on 8 vCPUs (AMD EPYC).", "rev-vdW-DF2 relaxation in VASP (24 atoms): 825 s on 32 vCPUs (AMD EPYC).", "rev-vdW-DF2 single point and bands in VASP (24 atoms): 343 s on 32 vCPUs (AMD EPYC).", "rev-vdW-DF2 single point and bands with spin–orbit coupling in VASP (24 atoms): 2,440 s on 32 vCPUs (AMD EPYC).", "optB86b-vdW relaxation in VASP, 2 runs (3 atoms): 59 to 78 s each on 8 vCPUs (AMD EPYC).", "optB86b-vdW relaxation in VASP (24 atoms): 499 s on 32 vCPUs (AMD EPYC).", "optB86b-vdW single point and bands in VASP (24 atoms): 266 s on 32 vCPUs (AMD EPYC).", "LDA relaxation in VASP, 2 runs (3 atoms): 29 to 41 s each on 8 vCPUs (AMD EPYC).", "LDA relaxation in VASP (24 atoms): 985 s on 32 vCPUs (AMD EPYC).", "LDA single point and bands in VASP (24 atoms): 339 s on 32 vCPUs (AMD EPYC).", "r²SCAN+rVV10 single points with spin in VASP (24 atoms): 1,599 s on 32 vCPUs (AMD EPYC).", "r²SCAN+rVV10 single points of the layers, together and alone, in VASP (24 atoms): 924 s on 32 vCPUs (Intel Xeon).", "HSE06-D3(BJ) single point in VASP (24 atoms): 9,252 s on 32 vCPUs (AMD EPYC)."]}